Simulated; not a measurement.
{"formula": "Rb3ScS3", "space_group": "C2/m", "property": "effective masses", "method": {"name": "r²SCAN+rVV10 without spin–orbit coupling or phonons, as the bare bands' conductivity masses, averaged over each edge's carriers at 300 K", "program": "The DFT code and BoltzTraP2 26.3.1", "known_error": "We have no test on bands as narrow as its holes', whose masses depend strongly on the functional, and whose real carriers often hop as small polarons, while in our tests the electrons' masses of 12 semiconductors were 8% off HSE06's."}, "notes": ["A carrier's mass is the harmonic mean over directions.", "The distance to the next band is the least at one k-point, among the states within 0.1 eV of the edge.", "A density-of-states mass gives the effective density of states at 300 K, and can lie under the conductivity mass where a band isn't parabolic.", "Coordinates of k are in the reciprocal axes of the conventional cell.", "The remaining notes are on the crystal's structure and ground state.", "The gap in r²SCAN+rVV10 is typically 20 to 30% too narrow, by our tests."], "values": {"electron_mass_mₑ": 2.0, "electron_masses_by_direction_mₑ": {"at 4° from a": 0.81, "at 4° from the normal to the ab plane": 5.7, "along b": 11}, "electron_density_of_states_mass_mₑ": 2.4, "effective_density_of_conduction_states_at_300_K_per_cm3": 9.6e+19, "conduction_bottom_at": "Γ", "distance_to_the_next_conduction_band_eV": 0.64, "hole_mass_mₑ": 11, "hole_masses_by_direction_mₑ": {"normal to the bc plane": 7.8, "along b": 9.6, "along c": 25}, "hole_density_of_states_mass_mₑ": 8.9, "effective_density_of_valence_states_at_300_K_per_cm3": 6.7e+20, "valence_top_at": "zone-boundary point k = (0, 1, 0)", "distance_to_the_next_valence_band_eV": 0.0}, "structure": {"cell": {"a": 8.913, "b": 13.478, "c": 7.936, "beta": 101.42}, "sites": [["Rb", "4g", 0, 0.1787, 0], ["Rb", "4h", 0, 0.2539, 0.5], ["Rb", "4i", 0.3833, 0, 0.1399], ["Sc", "4i", 0.1717, 0, 0.6436], ["S", "4i", 0.0992, 0, 0.3236], ["S", "8j", 0.2006, 0.3549, 0.2268]], "relaxed_in": "r²SCAN+rVV10", "starting_structure": "a calculated one, made by putting other elements into a structure from the Materials Project or the Crystallography Open Database and relaxing it with the learned potential PET-OMat"}, "ground_state": {"method": "r²SCAN+rVV10", "program": "dft", "energy_above_hull_meV_per_atom": 0, "magnetic_order": "none"}, "run_times": {"this_property": ["r²SCAN+rVV10 single point with band energies, 5 runs (14 atoms, 3×3×3 k-mesh): from 7 s (bands at 169 k-points) to 39 s (bands at 320 k-points) on 16 vCPUs, summing to 1.9 min.", "BoltzTraP2, band interpolation and Boltzmann transport (14 atoms, 6 bands, 453 irreducible k-points): 6 s on 4 vCPUs (AMD EPYC).", "Together these used 30 vCPU-minutes."]}}